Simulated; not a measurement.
{"formula": "MgHg3Te4", "space_group": "P-43m", "property": "core-level shift in X-ray photoemission", "of": {"line": "Te 3d", "reference": "NiTe₂, in space group 164"}, "method": {"name": "r²SCAN without spin–orbit coupling, with a core electron taken out of one atom in a supercell of 32 atoms, and the valence electrons relaxed (ΔSCF). Our own script subtracts the reference crystal's result", "program": "VASP 6.6.1, with our DFT code and pydefect 0.10.1 for a charged supercell's images", "known_error": "In our tests on 31 lines of mostly covalent crystals with a gap and no oxygen or halogen, it missed the measured shifts by 0.3 eV on average, usually too high, and by about 0.9 in diamond, AlN and ZnS, while in ionic oxides most shifts were about 1 eV too high."}, "notes": ["The hole leaves the supercell charged. The screening part includes a correction of +0.19 eV for its periodic images, with the electrons' permittivity of 10.7 that our DFT code gives in r²SCAN.", "Counted from the valence band's top, as the known error's measurements of such crystals are too, a shift tells as much of that top as of the atom's charge. Counted from the Fermi level, as most spectra are, the line would lie higher by up to that top's real distance from the conduction band. The top is r²SCAN's, whose error differs between kinds of state, so a small shift between two crystals with unlike tops may be the functional's.", "If the valence band's top is mainly of the p states of Te, spin–orbit coupling would raise it, and the shift with it, by tenths of an eV.", "A positive shift is a higher binding energy than the reference's. The initial-state part is from the level's depth in the ground state, and the screening part is positive where the hole is screened less well than in the reference. Satellites, vibrations and surfaces are left out.", "The level's depth is from the crystal's own cell, and the screening part from two runs of the supercell with the same settings, with the hole and without. There the hole's atom is a species of its own, and the others may have softer PAW files.", "The reference was calculated at its measured structure.", "The remaining notes are on the crystal's structure and ground state.", "The ground state's two gaps alone don't show whether spin–orbit coupling has inverted the bands.", "With spin–orbit coupling a gap in r²SCAN+rVV10 is usually too narrow, unless the bands are inverted, so it needn't be nearer the real one than the gap without."], "caution": "The crystal's structure or ground state is in some doubt; see the notes after the results.", "structure": {"cell": {"a": 6.504}, "sites": [["Mg", "1a", 0, 0, 0], ["Hg", "3c", 0, 0.5, 0.5], ["Te", "4e", 0.2473, 0.2473, 0.2473]], "relaxed_in": "r²SCAN+rVV10", "starting_structure": "a calculated one, made by putting other elements into a structure from the Materials Project or the Crystallography Open Database and relaxing it with the learned potential PET-OMat"}, "values": {"binding_energy_from_the_valence_band_top_eV": 572.1, "binding_energy_shift_eV": -0.52, "initial_state_part_eV": -1.19, "screening_part_eV": 0.67, "counted_from": "the valence band's top", "reference_counted_from": "the Fermi level"}, "ground_state": {"method": "r²SCAN+rVV10", "program": "our DFT code", "energy_above_hull_meV_per_atom": 13, "magnetic_order": "none"}, "notes_on_the_results": {"notes": ["The remaining notes are on the crystal's structure and ground state.", "In r²SCAN+rVV10, a gap as narrow as this crystal's is often half the real one, or less."]}, "run_times": {"this_property": ["Our DFT code, r²SCAN DFPT permittivity and Born charges with their ground state (8 atoms, 128 k-points, further k-points of its own for the field's response): 3.0 min on 4 vCPUs (Intel Xeon Platinum 8488C).", "pydefect, image-charge correction: 2 s on 4 vCPUs (AMD EPYC).", "Its runs, timed or not, include those on its reference."]}}